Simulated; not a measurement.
{"formula": "Li3NdHo2Se6", "space_group": "C2/m", "property": "effective masses", "method": {"name": "r²SCAN without spin–orbit coupling or phonons, as the bare bands' conductivity masses, averaged over each edge's carriers at 300 K", "program": "Our DFT code and BoltzTraP2 26.3.1", "known_error": "We have no test with 4f electrons in the core, and in our tests against HSE06 with spin–orbit coupling, r²SCAN's mean masses were 8% off for the electrons of 12 semiconductors and 13% off for the holes of nine, which were mostly too light."}, "notes": ["A carrier's mass is the harmonic mean over directions.", "The distance to the next band is the least at one k-point, among the states within 0.1 eV of the edge.", "Real 4f levels, which are left out, can lie within the gap, and then take the place of a band edge.", "Coordinates of k are in the reciprocal axes of the conventional cell.", "The remaining notes are on the crystal's structure and ground state.", "Nd and Ho are calculated as trivalent, with their 4f electrons held in the core, so those moments and levels are left out. Their PAW files are pslibrary's, regenerated with an added f projector that was set by agreement with VASP.", "The gap in r²SCAN is typically 20 to 30% too narrow, by our tests."], "structure": {"cell": {"a": 7.088, "b": 12.281, "c": 6.914, "beta": 109.94}, "sites": [["Li", "2a", 0, 0, 0], ["Li", "4g", 0, 0.3307, 0], ["Nd", "2d", 0, 0.5, 0.5], ["Ho", "4h", 0, 0.1665, 0.5], ["Se", "4i", 0.2411, 0, 0.7538], ["Se", "8j", 0.2445, 0.1716, 0.248]], "relaxed_in": "r²SCAN", "starting_structure": "a calculated one from the Alexandria database"}, "values": {"electron_mass_mₑ": 0.45, "electron_masses_by_direction_mₑ": {"along a": 0.42, "along b": 0.42, "normal to the ab plane": 0.53}, "electron_density_of_states_mass_mₑ": 1.2, "effective_density_of_conduction_states_at_300_K_per_cm3": 3.1e+19, "conduction_bottom_at": "zone-boundary point k = (0, 1, 0)", "distance_to_the_next_conduction_band_eV": 0.53, "hole_mass_mₑ": 0.76, "hole_masses_by_direction_mₑ": {"normal to the ab plane": 0.35, "along b": 1.9, "along a": 1.9}, "hole_density_of_states_mass_mₑ": 2.0, "effective_density_of_valence_states_at_300_K_per_cm3": 7.1e+19, "valence_top_at": "Γ", "distance_to_the_next_valence_band_eV": 0.07}, "ground_state": {"method": "r²SCAN", "program": "our DFT code", "energy_above_hull_meV_per_atom": 3, "magnetic_order_without_4f_moments": "none"}, "run_times": {"this_property": ["Our DFT code, r²SCAN single point with band energies, 6 runs (12 atoms, 36 k-points): from 9 s (bands at 64 k-points) to 30 s (bands at 295 k-points) on 16 vCPUs (Intel Xeon), summing to 1.9 min.", "Our DFT code, r²SCAN single point with band energies (12 atoms, 36 k-points, bands at 1 k-point): 17 s on 4 vCPUs (Intel Xeon).", "BoltzTraP2, band interpolation and Boltzmann transport (12 atoms, 5 bands, 715 irreducible k-points): 29 s on 4 vCPUs (AMD EPYC).", "Together these used 33 vCPU-minutes."]}}